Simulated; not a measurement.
{"formula": "PdTeO4", "space_group": "P2_1/c", "property": "magnetic ground state among collinear orders", "method": {"name": "r²SCAN", "program": "dft", "known_error": "On insulators without a U in our tests, it told rightly whether a magnet has a net moment or is an antiferromagnet in 124 of 135, missed measured ordered moments by 0.4 μB on average, and gave an order to 9 of 22 that really have none. Its competing phases and elements may have used one too. Put on one zero, their energies agreed within 0.13 meV per atom in nine of ten, but about one magnetic run in fifty ended in another state."}, "notes": ["The moments are spins alone, and a site's is that within a sphere whose radius is about 0.4 of its atom's shortest bond.", "A label such as O2 counts that element's sites, in the structure's order.", "The values with spin–orbit coupling rest on a further run, with no atom moved and the spins started along c. All the others leave it out."], "caution": "Some of these results are doubtful; see the notes after them.", "structure": {"cell": {"a": 5.729, "b": 4.811, "c": 5.638, "beta": 110.91}, "sites": [["Pd", "2a", 0, 0, 0], ["Te", "2d", 0.5, 0, 0.5], ["O", "4e", 0.1827, 0.1694, 0.3759], ["O", "4e", 0.364, 0.7251, 0.6839]], "relaxed_in": "r²SCAN", "starting_structure": "a calculated one from the Alexandria database"}, "values": {"magnetic_order": "antiferromagnetic", "kind_of_order_is_decided_in_this_method": true, "net_moment_μB_per_formula_unit": 0.0, "site_moments_μB": {"Pd": [1.18, -1.18], "O2": [0.06, -0.06]}, "with_spin_orbit": {"sizes_of_spin_moments_μB": {"Pd": 1.17}}, "without_it_on_the_same_k_points": {"sizes_of_spin_moments_μB": {"Pd": 1.18}}, "list_of_orders": [{"order": "the ground state's order (spins opposed in all of the Pd–Pd pairs at 3.70 Å, none at 4.86 Å and all at 5.72 Å)", "energy_meV_per_magnetic_atom": -86}, {"order": "spins opposed in half of the Pd–Pd pairs at 3.70 Å, all at 4.86 Å and all at 5.72 Å", "energy_meV_per_magnetic_atom": -62}, {"order": "spins opposed in all of the Pd–Pd pairs at 3.70 Å, none at 4.86 Å and none at 5.72 Å", "energy_meV_per_magnetic_atom": -57}, {"order": "spins opposed in half of the Pd–Pd pairs at 3.70 Å, none at 4.86 Å and none at 5.72 Å", "energy_meV_per_magnetic_atom": -54}, {"order": "parallel spins", "energy_meV_per_magnetic_atom": 0}]}, "ground_state": {"method": "r²SCAN", "program": "dft", "energy_above_hull_meV_per_atom": 68}, "notes_on_the_results": {"notes": ["By their coarse meshes of k-points, the list's energies can be several meV off.", "Learned potentials relaxed some other structures of this formula and put them higher, and DFT didn't calculate them, so one may still be lower.", "Spins are opposed in all of the Pd–Pd pairs at 3.71 Å and in none at 4.81 Å. The spins form alternating (1 0 −2) layers, 2.8 Å apart.", "This is the lowest state found from 11 collinear starts. The list's distances and energies, per Pd, are from rougher runs with fewer k-points, on the structure relaxed from parallel spins. With the two compared states relaxed and with the full k-points, this state lies 99 meV per Pd below parallel spins. The list leaves out further states, from −49 up.", "Without a U, the gap in r²SCAN of a compound with moments on an open d shell can be several times too narrow."]}}